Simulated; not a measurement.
{"molecule": "Ir(MeCp)(chd)", "what": "The cross section and rate for the ionisation of (1,3-cyclohexadiene)(methylcyclopentadienyl)iridium by electrons, with its polarisability, in the gas", "formula": "C12H15Ir", "ligands": {"MeCp": "methylcyclopentadienyl", "chd": "1,3-cyclohexadiene"}, "about": "Each species is calculated as one molecule in vacuum, in its lowest form found. Molecules are chosen to fill series, and some have never been made.", "series": ["The ions of Ir(chd)X, in the gas", "The ions of Ir(MeCp)L (L neutral), in the gas"], "method": {"structure": "The lowest form found of the neutral, a singlet, from starts that the learned potential OrbMol-v2 proposed. It was relaxed in ωB97X-D3(BJ), in PySCF.", "cross_section": "The binary-encounter-Bethe (BEB) model of Kim and Rudd (Phys. Rev. A 50, 3954), a formula with no fitted constant, on the binding and kinetic energies of Hartree–Fock orbitals from PySCF 2.15.1. Those are in def2-TZVP. The level with the largest share (83%) of the orbital that ωB97X-D3(BJ)'s ion lacks is moved to ωB97M-V's vertical ionisation energy, as is any that lies above that, and the others keep Hartree–Fock's energies, which are often too deep. The rates depend strongly on those levels, so they're rougher than the peak. It's the total over all the ions that a collision gives, but leaves out excitation followed by autoionisation. Orbitals of like energies are listed together. Atoms beyond Ne have that basis uncontracted, and SBKJC core potentials, after Huo and Kim (Chem. Phys. Lett. 319, 576). Ionisation from those cores is left out.", "on_G₀W₀'s_levels": "The same sum, on ωB97X-D3(BJ)'s orbitals in that basis, with their binding energies from PySCF's G₀W₀ (density-fitted, by analytic continuation), and with no level moved. Each estimates a band of the photoelectron spectrum, without spin–orbit coupling, though beyond about 20 eV a real band often breaks up into satellites. Levels that DFT puts deeper than 40 eV only keep DFT's energies, and are marked so. A level's make-up is Löwdin's, in the free atoms' orbitals.", "dipole_and_polarisability": "ωB97M-V without its VV10 term, in PySCF, with all electrons in x2c-TZVPPall and diffuse functions. The polarisability is the electronic part alone, from the dipole in small static fields."}, "checks_against_measurements": ["On 1 measured peak cross section of a transition metal's compound, BEB on Hartree–Fock's levels is off by 0.30 Å² (2.0%), but that is too few to judge. BEB on G₀W₀'s levels is off by 9.7%.", "The rates, and the cross sections away from the peak, aren't checked.", "On 23 measured first photoelectron bands of transition metals' compounds (mostly closed shells), G₀W₀ is off by a mean of 0.25 eV (2.6%) and at most 0.7 eV, which passes the limit of 5% that was set beforehand. Their deeper levels aren't checked.", "On 16 measured polarisabilities (of hydrides, halides, three metallocenes and OsO4), ωB97M-V is off by a mean of 0.31 Å³ (3.6%), which passes the limit of 6% that was set beforehand, as do its trends. It had no case like this one, so this counts as unchecked."], "vertical_ionisation_energy_eV": {"ωB97M-V": 7.17, "PBE0-D3(BJ)": 7.06, "r²SCAN-D4": 7.0, "B2GP-PLYP-D3(BJ)": 7.2}, "Hartree–Fock_orbitals_[binding_eV,kinetic_eV,electrons]": [[7.6, 35.0, 2, "moved to the ionisation energy"], [8.4, 33.3, 2], [9.8, 53.3, 4], [10.2, 53.4, 2], [10.6, 38.5, 2], [10.9, 39.4, 2], [11.5, 34.6, 2], [12.7, 34.9, 4], [13.3, 29.7, 2], [13.8, 34.9, 2], [14.3, 37.8, 2], [14.4, 29.8, 2], [14.8, 33.0, 4], [15.3, 33.5, 4], [15.8, 29.4, 4], [16.2, 27.3, 2], [16.6, 23.8, 2], [18.0, 34.3, 2], [18.5, 27.4, 2], [19.0, 30.8, 2], [20.0, 32.7, 2], [20.6, 35.2, 2], [22.1, 36.6, 4], [24.8, 38.9, 2], [26.6, 40.2, 4], [27.3, 37.9, 2], [27.9, 38.3, 2], [30.6, 37.7, 2], [32.4, 37.5, 2], [65.9, 59.9, 6], [113.3, 45.7, 2], [305.6, 435.9, 24]], "BEB_cross_section_Å²": {"8 eV": 0.229, "10 eV": 1.13, "12 eV": 2.85, "15 eV": 6.19, "20 eV": 13.1, "30 eV": 23.3, "50 eV": 31.9, "70 eV": 33.6, "100 eV": 32.7, "200 eV": 25.9, "500 eV": 15.2, "1000 eV": 9.23}, "its_peak": {"eV": 74, "Å²": 33.6}, "BEB_rate_coefficient_for_Maxwellian_electrons_m³_per_s": {"kT = 2 eV": {"value": 1.6e-15, "with_the_methods'_highest_and_lowest_ionisation_energies": [1.6e-15, 1.7e-15]}, "kT = 3 eV": {"value": 9.7e-15, "with_the_methods'_highest_and_lowest_ionisation_energies": [9.6e-15, 1e-14]}, "kT = 5 eV": {"value": 5.2e-14, "with_the_methods'_highest_and_lowest_ionisation_energies": [5.2e-14, 5.3e-14]}, "kT = 10 eV": {"value": 2.4e-13, "with_the_methods'_highest_and_lowest_ionisation_energies": [2.4e-13, 2.5e-13]}}, "on_G₀W₀'s_levels": {"G₀W₀_levels_[binding_eV,kinetic_eV,electrons,make-up]": [[7.2, 39.7, 2, "68% C 2p, 23% Ir 5d"], [7.8, 52.9, 2, "79% Ir 5d"], [8.0, 36.7, 2, "78% C 2p"], [8.3, 50.4, 4, "70% Ir 5d, 23% C 2p"], [10.1, 38.7, 4, "66% C 2p"], [10.6, 38.0, 2, "74% C 2p"], [11.6, 35.1, 4, "74% C 2p"], [12.3, 32.3, 2, "63% C 2p, 26% H 1s"], [12.6, 35.7, 2, "70% C 2p, 26% H 1s"], [12.9, 38.7, 2, "85% C 2p"], [13.3, 31.8, 4, "74% C 2p, 22% H 1s"], [13.4, 34.6, 2, "78% C 2p"], [13.8, 34.2, 4, "69% C 2p, 21% H 1s"], [14.5, 29.8, 4, "66% C 2p, 26% H 1s"], [14.9, 26.0, 4, "74% C 2p"], [16.1, 35.4, 2, "37% H 1s, 34% C 2p"], [16.8, 30.1, 4, "60% C 2p, 24% H 1s"], [17.8, 32.1, 2, "50% C 2p, 25% H 1s"], [18.1, 35.9, 2, "51% C 2p, 24% C 2s"], [19.4, 37.5, 4, "41% C 2p, 34% C 2s"], [21.5, 39.8, 2, "46% C 2s, 29% C 2p"], [22.6, 41.1, 4, "56% C 2s, 26% C 2p"], [23.7, 38.9, 4, "57% C 2s, 24% C 2p"], [25.8, 38.4, 2, "66% C 2s"], [27.2, 38.0, 2, "61% C 2s, 25% C 2p"], [58.7, 60.7, 4, "98% Ir 5p", "DFT's"], [59.7, 59.9, 2, "97% Ir 5p", "DFT's"], [102.2, 46.7, 2, "95% Ir 5s", "DFT's"], [279.7, 435.5, 24, "99% C 1s", "DFT's"]], "BEB_cross_section_Å²": {"8 eV": 0.231, "10 eV": 2.02, "12 eV": 4.43, "15 eV": 9.13, "20 eV": 17.7, "30 eV": 29.4, "50 eV": 38.4, "70 eV": 39.8, "100 eV": 38.2, "200 eV": 29.9, "500 eV": 17.4, "1000 eV": 10.5}, "its_peak": {"eV": 69, "Å²": 39.8}, "BEB_rate_coefficient_for_Maxwellian_electrons_m³_per_s": {"kT = 2 eV": 2.5e-15, "kT = 3 eV": 1.4e-14, "kT = 5 eV": 7.2e-14, "kT = 10 eV": 3.1e-13}, "agreement": "Its first level, at 7.18 eV, is 1% below ωB97M-V's vertical ionisation energy without its spin–orbit shift. Its peak is 18% above that on Hartree–Fock's levels, and its rate at kT = 3 eV is 46% above theirs."}, "in_ωB97M-V": {"dipole_moment_D": 1.22, "mean_polarisability_Å³": 24.3}, "atoms_in_ωB97X-D3(BJ)_Å": "Ir 0.000 0.000 0.000; C -2.008 0.084 1.029; C -1.563 -1.272 0.883; C -2.289 -2.370 0.162; C -0.339 -1.415 1.629; C -0.024 -0.128 2.192; C -1.063 0.787 1.837; H -2.916 0.499 0.592; H -2.865 -1.969 -0.685; H -2.990 -2.883 0.841; H -1.581 -3.114 -0.229; H 0.218 -2.339 1.772; H 0.842 0.100 2.811; H -1.118 1.836 2.125; C 1.601 -1.318 -2.245; C 2.657 -0.599 -1.391; C 1.986 0.484 -0.555; C 1.052 1.399 -1.177; C 0.068 0.730 -1.976; C 0.230 -0.709 -1.979; H 1.841 -1.253 -3.322; H 1.564 -2.391 -1.997; H 3.448 -0.152 -2.021; H 3.159 -1.308 -0.714; H 2.627 0.925 0.218; H 1.010 2.473 -0.981; H -0.772 1.262 -2.430; H -0.610 -1.274 -2.402", "run_times": ["ωB97X-D3(BJ) relaxations of a neutral species, with its vibrations, and its single points in four functionals and with spin–orbit coupling, and its ions at that structure, its Hartree–Fock orbitals and its dipole in small fields, in PySCF (28 atoms): 2,119 s on 16 vCPUs (AMD EPYC).", "ωB97X-D3(BJ) single points of a neutral and its cation, with the neutral's Hartree–Fock orbitals and G0W0 levels, in PySCF (28 atoms): 334 s on 16 vCPUs (AMD EPYC)."]}